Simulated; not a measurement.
{"formula": "C13H12BrN3O4", "space_group": "Cc", "property": "Bader charges", "method": {"name": "r²SCAN+rVV10, with Bader's analysis of the density", "program": "our DFT code", "known_error": "In our tests on over 100 crystals, our DFT code's and VASP's mean charges of an element differed by 0.01 e in the median, and by about 0.3 e at most, in perchlorates, where our DFT code's match a calculation with all the electrons."}, "notes": ["Sites are numbered by element in the order of the structure's list, and are given only where an element's atoms differ by 0.05 e or more.", "A Bader charge is not an oxidation state: in a salt it's usually smaller, and in an alloy it also counts how the atoms share the space.", "Our own script averages the atoms' charges, and gives any maximum of the density on a bond between two like atoms of a non-metal or metalloid to those atoms.", "The remaining notes are on the crystal's structure and ground state.", "In a crystal of molecules, the gap in r²SCAN+rVV10 was typically 35 to 45% narrower than by G₀W₀ in our tests."], "values": {"mean_charges_e": {"C": 0.36, "H": 0.09, "O": -0.85, "N": -0.75, "Br": -0.08}, "charges_of_unlike_sites_e": {"C1": 1.62, "C2": 1.05, "C3": 0.56, "C4": 0.02, "C5": 0.8, "C6": -0.11, "C7": 0.0, "C8": 0.45, "C9": 0.34, "C10": 0.03, "C11": -0.02, "C12": -0.02, "C13": -0.01, "H1": 0.06, "H2": 0.12, "H3": 0.08, "H4": 0.1, "H5": 0.07, "H6": 0.07, "H7": 0.12, "H8": 0.1, "H9": 0.07, "H10": 0.09, "H11": 0.08, "H12": 0.08, "O1": -1.16, "O2": -1.23, "O3": -0.52, "O4": -0.5, "N1": -1.3, "N2": 0.28, "N3": -1.23}, "mean_basin_volumes_Å3": {"C": 9.2, "H": 6.2, "O": 15.7, "N": 11.6, "Br": 37.3}}, "structure": {"cell": {"a": 11.81, "b": 19.608, "c": 7.095, "beta": 125.19}, "sites": [["C", "4a", 0, 0.019, 0], ["C", "4a", 0.0059, 0.2059, 0.4541], ["C", "4a", 0.0221, 0.2399, 0.1825], ["C", "4a", 0.0829, 0.4627, 0.2919], ["C", "4a", 0.1336, 0.1978, 0.3237], ["C", "4a", 0.1394, 0.4736, 0.81], ["C", "4a", 0.1651, 0.4051, 0.3457], ["C", "4a", 0.1866, 0.0573, 0.6255], ["C", "4a", 0.2156, 0.1317, 0.6927], ["C", "4a", 0.2749, 0.466, 0.8797], ["C", "4a", 0.3003, 0.4112, 0.4123], ["C", "4a", 0.3554, 0.4757, 0.4295], ["C", "4a", 0.4597, 0.2993, 0.1079], ["H", "4a", 0.019, 0.2365, 0.7515], ["H", "4a", -0.003, 0.2663, 0.0294], ["H", "4a", 0.1216, 0.3553, 0.3336], ["H", "4a", 0.201, 0.1427, 0.828], ["H", "4a", 0.1976, 0.0453, 0.4867], ["H", "4a", 0.2564, 0.0248, 0.774], ["H", "4a", 0.3213, 0.1446, 0.7557], ["H", "4a", 0.3165, 0.416, 0.8904], ["H", "4a", 0.3509, 0.2851, 0.0125], ["H", "4a", 0.3643, 0.3665, 0.4512], ["H", "4a", 0.4756, 0.3498, 0.1831], ["H", "4a", 0.4767, 0.0423, 0.7368], ["O", "4a", 0.0455, 0.0456, 0.5473], ["O", "4a", 0.0709, 0.0666, 0.0168], ["O", "4a", 0.2448, 0.2094, 0.1532], ["O", "4a", 0.3224, 0.1342, 0.4267], ["N", "4a", 0.1222, 0.176, 0.4972], ["N", "4a", 0.2396, 0.179, 0.3011], ["N", "4a", 0.4431, 0.2558, 0.7634], ["Br", "4a", 0.0275, 0.3949, 0.7355]], "relaxed_in": "r²SCAN+rVV10", "starting_structure": "a measured one from the Crystallography Open Database"}, "ground_state": {"method": "r²SCAN+rVV10", "program": "our DFT code", "energy_above_hull_meV_per_atom": 363, "magnetic_order": "none"}, "run_times": {"this_property": ["Our DFT code, r²SCAN+rVV10 single point with Bader charges (66 atoms, 60 k-points): 59 s on 16 vCPUs (Intel Xeon)."]}}